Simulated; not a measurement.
{"formula": "Rb2ZnPt2O6", "space_group": "C2/m", "property": "refractive index and optical absorption", "method": {"name": "r²SCAN by independent particles, moved to HSE06's gap, without excitons, local fields, phonons or spin–orbit coupling", "program": "dft", "known_error": "In our tests on 54 crystals with direct gaps over 1.2 eV, it missed the refractive index measured below the gap by 3% on average, while Abbe numbers were about a quarter too high, and absorption near the edge was often only half the measured."}, "notes": ["If p, d or f levels of Pt form a band edge, spin–orbit coupling mixes them, which can brighten a weak or forbidden transition, though not one that parity forbids, and can shrink the spread between polarisations.", "If this gap lies between the filled and the empty d levels of Pt, excitations within that shell can absorb light far below it.", "The onsets share the error of HSE06's gap. We have no test on such crystals, and in our tests on nine compounds of Pd, Pt or Ir without moments, none an oxide, fluoride or chloride, HSE06 missed the measured gap by 0.3 eV on average, either way.", "Coordinates of k are in the reciprocal axes of the conventional cell.", "The remaining notes are on the crystal's structure and ground state.", "The gap of an oxide of Zn, Cd, In or tetravalent Sn in r²SCAN is often half the real one.", "With spin–orbit coupling a gap in r²SCAN is usually too narrow, so it needn't be nearer the real one than the gap without."], "structure": {"cell": {"a": 5.441, "b": 9.469, "c": 6.525, "beta": 105.44}, "sites": [["Rb", "4g", 0, 0.1651, 0], ["Zn", "2c", 0, 0, 0.5], ["Pt", "4h", 0, 0.3338, 0.5], ["O", "4i", 0.2951, 0, 0.341], ["O", "8j", 0.2216, 0.1719, 0.6569]], "relaxed_in": "r²SCAN", "starting_structure": "a guess, made by putting other elements into another crystal's structure, and relaxing or resizing it with learned potentials"}, "values": {"refractive_index_at_long_wavelengths": 2.13, "electronic_permittivity": 4.54, "refractive_index_at_589_nm": 2.21, "refractive_index_at_589_nm_by_polarisation": {"perpendicular to the ab plane": 1.99, "along a": 2.31, "along b": 2.31}, "birefringence_at_long_wavelengths": 0.275, "birefringence_at_589_nm": 0.32, "abbe_number": 19, "onset_of_direct_absorption_at_1_per_μm_eV": 3.7, "onset_above_band_gap_eV": 0.1, "onset_of_direct_absorption_at_10_per_μm_eV": 4.12, "direct_absorption_at_589_nm_per_μm": 0, "efficiency_of_an_ideal_solar_cell_0.5_μm_thick_by_direct_absorption_percent": 0.5}, "ground_state": {"method": "r²SCAN", "program": "dft", "energy_above_hull_meV_per_atom": 0, "magnetic_order": "none"}, "notes_on_the_results": {"notes": ["Every transition is moved up by 1.31 eV, which makes the least direct gap 3.70 eV, as in HSE06. The band gap in HSE06 is 3.60 eV, and without phonons nothing is absorbed between the two.", "The transition across r²SCAN's least direct gap, at a point near k = (0.63, 0.03, −0.42), is weak: its Kane energy 2|p|²/m is 0.08 eV, as a mean over polarisations. The first transition at that point whose mean Kane energy is 1 eV or more lies 1.95 eV higher.", "Some polarisation reaches 1 per μm at 3.70 eV, and at 3.82 eV all of them do, a spread of 0.12 eV. The first polarisation lies along b and the last perpendicular to the ab plane, 90° apart.", "Up to 11 eV, the mean ε₂, smoothed by 0.1 eV, has peaks of 2.7 at 4.4 eV, 8.0 at 6.2 eV, 7.9 at 6.9 eV and 2.6 at 9.4 eV.", "Spin–orbit coupling, which is left out, narrows the band gap by 0.06 eV, but hardly changes the least direct one."]}, "run_times": {"this_property": ["HSE06 single point with band energies (11 atoms, 80 k-points, bands at 8 k-points): 27 s on 16 vCPUs (Intel Xeon).", "r²SCAN single point with independent-particle optics (11 atoms, 100 k-points, 96 bands, k·p interpolation between the k-points): 65 s on 4 vCPUs (Intel Xeon).", "r²SCAN single point with independent-particle optics (11 atoms, 100 k-points, 1 k-point for the optics, 27 empty bands): 23 s on 4 vCPUs (Intel Xeon).", "Together these used 13 vCPU-minutes."]}}